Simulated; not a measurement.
{"formula": "K2Ag2BaCl6", "space_group": "C2/m", "property": "refractive index and optical absorption", "method": {"name": "r²SCAN+rVV10 by independent particles, moved to HSE06's gap, without excitons, local fields, phonons or spin–orbit coupling", "program": "dft", "known_error": "In our tests on 54 crystals with direct gaps over 1.2 eV, it missed the refractive index measured below the gap by 3% on average, while Abbe numbers were about a quarter too high, and absorption near the edge was often only half the measured."}, "notes": ["The onsets rest on HSE06's gap, which is too narrow in such halides, and leave out excitons, which lower a real edge and so take back part of that error. In our tests on five, that gap lay from 1.5 eV under the measured edge of absorption to 0.3 above it.", "The remaining notes are on the crystal's structure and ground state.", "r²SCAN+rVV10 puts Cu's and Ag's filled d levels too high, so such a compound's gap is typically 1 to 2 eV too narrow, and can close."], "structure": {"cell": {"a": 13.703, "b": 7.574, "c": 7.274, "beta": 115.84}, "sites": [["K", "4i", 0.2395, 0, 0.6669], ["Ag", "4i", 0.4335, 0, 0.2892], ["Ba", "2a", 0, 0, 0], ["Cl", "4i", 0.237, 0, 0.0862], ["Cl", "8j", 0.0793, 0.2621, 0.3496]], "relaxed_in": "r²SCAN+rVV10", "starting_structure": "a calculated one from the Alexandria database"}, "values": {"refractive_index_at_long_wavelengths": 1.67, "electronic_permittivity": 2.8, "refractive_index_at_589_nm": 1.7, "refractive_index_at_589_nm_by_polarisation": {"at 6° from c": 1.68, "along b": 1.68, "nearly perpendicular to the bc plane": 1.74}, "birefringence_at_long_wavelengths": 0.06, "birefringence_at_589_nm": 0.065, "abbe_number": 37, "onset_of_direct_absorption_at_1_per_μm_eV": 4.79, "onset_above_band_gap_eV": 0.35, "onset_of_direct_absorption_at_10_per_μm_eV": 5.61, "direct_absorption_at_589_nm_per_μm": 0, "efficiency_of_an_ideal_solar_cell_0.5_μm_thick_by_direct_absorption_percent": 0.0}, "ground_state": {"method": "r²SCAN+rVV10", "program": "dft", "energy_above_hull_meV_per_atom": 107, "magnetic_order": "none"}, "notes_on_the_results": {"notes": ["Every transition is moved up by 1.03 eV, which makes the least direct gap 4.56 eV, as in HSE06. The band gap in HSE06 is 4.44 eV, and without phonons nothing is absorbed between the two.", "The transition across r²SCAN+rVV10's least direct gap, at Γ, is forbidden or nearly so: its Kane energy 2|p|²/m is under 0.01 eV. The first transition at that point whose mean Kane energy is 1 eV or more lies 2.25 eV higher.", "Some polarisation reaches 1 per μm at 4.66 eV, and at 5.10 eV all of them do, a spread of 0.44 eV. The first polarisation lies along b and the last at 6° from c, 90° apart.", "Up to 12 eV, the mean ε₂, smoothed by 0.1 eV, has a peak of 3.4 at 9.1 eV."]}, "run_times": {"this_property": ["HSE06 single point with band energies (11 atoms, 16 k-points, bands at 3 k-points): 19 s on 16 vCPUs (Intel Xeon).", "r²SCAN+rVV10 single point with independent-particle optics (11 atoms, 48 k-points, 119 bands, k·p interpolation between the k-points): 2.4 min on 4 vCPUs (Intel Xeon).", "r²SCAN+rVV10 single point with independent-particle optics (11 atoms, 48 k-points, 1 k-point for the optics, 34 empty bands): 66 s on 4 vCPUs (Intel Xeon).", "Together these used 19 vCPU-minutes."]}}